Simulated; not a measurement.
{"formula": "Na2Mn3Cl8", "space_group": "R-3m", "property": "surface energy and band edges", "of": {"face": "(1 0 -1 1)", "terminations": ["half a plane of Cl, with Mn at 0.62 Å beneath it as cut", "half a plane of Cl, with Na at 0.35 Å beneath it as cut"]}, "method": {"name": "r²SCAN+U (U = 1.7 eV on Mn) on a slab, with HSE06 for the band edges that are marked so", "program": "dft", "known_error": "Magnets with a gap are untested, and on ten faces of other crystals ionisation energies were on average 0.8 eV too low in r²SCAN and 0.4 eV off in HSE06, and up to 1.7 and 1.1 too low. No slab in those tests had a U."}, "notes": ["The slab was started in the crystal's magnetic order, and no other was tried at the face.", "The band edges are the crystal's own, and leave out the face's states in the gap, which either side may hold.", "The moments are sizes, for each element's outermost atoms, however deep those lie. Each is within a sphere whose radius is about 0.4 of its atom's shortest bond, so a change in that bond at the face changes the value by that alone.", "The cut leaves half of one plane on each side, and a face that ends in a whole plane can have very different values.", "The cut breaks 7.8 Na–Cl (2.81 to 2.86 Å) and 5.8 Mn–Cl (2.55 to 2.57 Å) bonds per nm², for the two new faces together.", "The slab's two sides differ, so its energy and stress are their means, and any pair of numbers is in the order of the terminations.", "With a U, the d or f electrons at a face may have several states, and no other was sought.", "The slab is bare and stoichiometric. A learned potential (PET-OMat) chose its cut and starting positions, from which r²SCAN+U relaxed it, with its middle held. A reconstruction may have been missed.", "The remaining notes are on the crystal's structure and ground state.", "In our tests on five chlorides and bromides, the gap in r²SCAN with a U was up to 1.5 eV too narrow.", "r²SCAN+U can choose the wrong magnetic order, or give one to a crystal that really has none."], "caution": "Some of these results are doubtful; see the notes after them.", "values": {"mean_surface_energy_J_per_m2": 0.3, "ionisation_energy_eV": [7.17, 7.28], "electron_affinity_eV": [2.98, 3.09], "ionisation_energy_hse06_eV": [7.71, 7.81], "electron_affinity_hse06_eV": [2.73, 2.83], "filled_surface_states_above_valence_top_eV": 0.33, "mean_tensile_surface_stress_averaged_over_directions_N_per_m": 0.2, "outer_atoms_move_out_from_slab_middle_A": [{"Cl": 0.07}, {"Cl": -0.04}], "moment_within_spheres_of_topmost_atoms_μB": [{"Mn": 4.29}, {"Mn": 4.42}], "their_moment_within_spheres_in_the_crystal_μB": [{"Mn": 4.51}, {"Mn": 4.51}]}, "structure": {"cell": {"a": 7.46, "c": 19.616}, "sites": [["Na", "6c", 0, 0, 0.3418], ["Mn", "9d", 0.5, 0, 0.5], ["Cl", "6c", 0, 0, 0.0952], ["Cl", "18h", 0.1585, 0.8415, 0.2399]], "relaxed_in": "r²SCAN+U (U = 1.7 eV on Mn)", "starting_structure": "a measured one from the Crystallography Open Database", "slab": {"atoms": 78, "thickness_A": 18.4, "surface_cell": {"a": 7.46, "b": 13.77, "gamma": 90.0}}}, "ground_state": {"method": "r²SCAN+U", "program": "dft", "energy_above_hull_meV_per_atom": 1, "magnetic_order": "antiferromagnetic", "kind_of_order_is_decided_in_this_method": false}, "notes_on_the_results": {"notes": ["Relaxing forms new Na–Cl bonds of 2.78 Å in place of severed ones.", "It moves Na atoms by up to 2.1 Å, so the values are of a face that has rearranged, and may no longer end as it was cut.", "Another cut of this face gives 0.24 J/m², as the mean of its two sides.", "The remaining notes are on the crystal's structure and ground state.", "The magnetic order is undecided, since the lowest states are too close to rank with confidence.", "The gap depends on the order: in r²SCAN+U and on the same k-points, another state, with a net moment of 15.0 μB per formula unit, has a gap that is 0.06 eV narrower."]}, "run_times": {"this_property": ["The learned potential PET-OMat, first guess at the structure, which DFT may not use (26 atoms): 13 s on 4 vCPUs (AMD EPYC).", "The learned potential PET-OMat, screening and relaxations of candidate slabs, 4 runs: from 30 s (at most 96 atoms, 1 face) to 9.6 min (at most 200 atoms, 5 faces) on 16 vCPUs, summing to 20 min.", "r²SCAN+U relaxation in a fixed cell, 8 runs (spin-polarised, cell with vacuum): from 24 s (26 atoms, 9 k-points, 4 steps) to 5.9 min (156 atoms, 4 k-points, 5 steps) on 16 vCPUs (AMD EPYC), summing to 16 min.", "r²SCAN+U single point, 13 runs (spin-polarised): from 15 s (26 atoms, 32 k-points) to 5.0 min (156 atoms, 4 k-points, cell with vacuum) on 16 vCPUs (AMD EPYC), summing to 16 min.", "r²SCAN+U single point, 4 runs (26 atoms, spin-polarised): from 21 s (18 k-points) to 44 s (9 k-points, cell with vacuum) on 4 vCPUs (AMD EPYC), summing to 2.2 min.", "r²SCAN+U single point with band energies, 4 runs (spin-polarised, cell with vacuum): from 37 s (52 atoms, 9 k-points, bands at 7 k-points) to 16 min (156 atoms, 4 k-points, bands at 14 k-points) on 16 vCPUs (AMD EPYC), summing to 24 min.", "r²SCAN+U single point with band energies (26 atoms, 16 k-points, bands at 1 k-point, spin-polarised): 22 s on 4 vCPUs (AMD EPYC).", "HSE06 single point with band energies (26 atoms, 16 k-points, bands at 1 k-point, spin-polarised): 58 s on 16 vCPUs (AMD EPYC).", "HSE06 single point, 4 runs (spin-polarised, cell with vacuum): from 47 s (26 atoms, 4 k-points) to 4.4 min (104 atoms, 1 k-point) on 16 vCPUs (AMD EPYC), summing to 9.7 min.", "Together these used 23 vCPU-hours.", "These runs were for 4 cuts of its faces together."]}}